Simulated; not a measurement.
{"formula": "SiC", "space_group": "F-43m", "property": "point defect", "of": {"defect": "interstitial Zn"}, "method": {"name": "r²SCAN supercell at one k-point, searched from several starting structures in PBEsol, corrected for its size, and set against HSE06's band edges, with the energies of the states that are stable or nearly so from a larger supercell of 144 atoms", "program": "VASP 6.6.1, with our DFT code for the band edges and the permittivity, and pydefect 0.10.1 for the correction", "known_error": "This sort of defect wasn't checked systematically, but donors' levels deeper than 0.1 eV were 0.4 eV from measured ones on average, and anion vacancies' 0.6 eV; formation energies were 0.5 eV off for Schottky and Frenkel pairs, nearly all in halides, and a like calculation of neutral oxygen vacancies was 0.8 eV off; those tests had no larger supercell."}, "notes": ["Charges from +2 to 0 were calculated, in a supercell of 72 atoms whose images lie 9.7 Å apart. There, at one mean-value k-point, away from Γ, VASP relaxed nine defect structures with PBEsol, and then, with r²SCAN, the best at each charge that the defect held. A relaxation stops, often at its first step in the second functional, once it is predicted to gain under 4 meV more in the first or 8 meV in the second, and that gain is counted. One that runs out of steps may have up to 50 meV left. The size correction (after Kumagai and Oba) uses a static permittivity of 9.8.", "Only its likeliest places were calculated, so a lower one may have been missed. Only the nearest neighbours are listed, so longer bonds may be left out.", "The remaining notes are on the crystal's structure and ground state.", "The gap in r²SCAN is typically 20 to 30% too narrow, by our tests."], "caution": "Some of these results are doubtful; see the notes after them.", "values": {"host_band_gap_eV": 2.23, "stable_charges": [2, 1, 0], "further_charges_may_be_stable": true, "transition_levels": [{"charges": "+2/+1", "above_valence_band_eV": 2.06, "below_conduction_band_eV": 0.17, "kind": "shallow donor"}, {"charges": "+1/0", "above_valence_band_eV": 2.19, "below_conduction_band_eV": 0.04, "kind": "shallow donor"}], "formation_energy_with_fermi_level_at_valence_band_top_eV": {"+2": 3.23, "+1": 5.28, "0": 7.47}, "formation_energy_with_fermi_level_in_mid_gap_eV": 5.46, "growth_for_these_energies": {"favours_the_defect": "most", "chemical_potentials_from_elements_at_0_K_eV": {"Zn": 0.0}, "in_equilibrium_with": ["elemental Zn"]}}, "structure": {"cell": {"a": 4.356}, "sites": [["Si", "4a", 0, 0, 0], ["C", "4c", 0.25, 0.25, 0.25]], "relaxed_in": "r²SCAN", "starting_structure": "a measured one from the Crystallography Open Database"}, "ground_state": {"method": "r²SCAN", "program": "our DFT code", "energy_above_hull_meV_per_atom": 0, "magnetic_order": "none"}, "notes_on_the_results": {"notes": ["Aligned by the mean electrostatic potential, HSE06's valence-band top lies 0.50 eV below r²SCAN's, and its conduction-band bottom 0.01 eV above r²SCAN's, whose gap is 1.72 eV with the supercell's settings. Unless it is said below, a deep level stays put while those edges move, so its depth changes by that edge's shift.", "With r²SCAN, VASP also relaxed the states that are stable or nearly so in a larger supercell, of 144 atoms whose images lie 12.7 Å apart, and corrected them likewise. That changed their energies by −0.09 eV at +2. The results include those changes, while the structures and any other state's energy are the first cell's. Counting from the valence-band top, the first cell alone gave (+2/+1) shallow, about 0.17 eV from the conduction-band bottom by a hydrogen-like model; (+1/0) shallow, about 0.042 eV from the conduction-band bottom by a hydrogen-like model.", "The level (+2/+1) is shallow: no deeper state of its electron was found by a search that began in PBEsol, and a hydrogen-like model with a calculated band mass of 0.29 free-electron masses binds it by roughly 0.17 eV. The level (+1/0) is shallow: no deeper state of its electron was found by a search that began in PBEsol, and a hydrogen-like model with a calculated band mass of 0.29 free-electron masses binds it by roughly 0.042 eV.", "At a charge of +2, it has 4 C at 1.95 Å and 6 Si at 2.34 Å.", "No run was made at a negative charge, since the search stops where PBEsol shows no level of the defect's own for more electrons, so such a state isn't ruled out.", "The functionals r²SCAN, HSE06 and DD-RSH-CAM agree that this defect can turn positive (a donor level), and that it is stable at a charge of +2, +1 and 0. A level counts here however deep it is, and needn't dope the crystal. Further charges may be stable in each. Of the levels that can be compared, (+2/+1) differs most: r²SCAN, HSE06 and DD-RSH-CAM make it shallow by the same hydrogen-like model, and differ by 1% of the gap. These results aren't independent: each hybrid starts from r²SCAN's structures and spins and tries no other charge, and r²SCAN takes HSE06's band edges.", "Across a series of dopants between the atoms in this crystal, r²SCAN, HSE06 and DD-RSH-CAM agree on the trend of the levels that all three give as values. Among 9 dopants, 35 pairs of those levels have the same charges and lie at least 5% of the gap apart in some functional, and all three put 35 of these pairs in the same order. That leaves out any level that one of them doesn't settle, on which they may agree less. On whether a dopant can turn positive, negative, both or neither anywhere in the gap, they agree for 9 of the 9 whose stable charges all three give."]}, "run_times": {"this_property": ["Our DFT code, r²SCAN single point (2 atoms, 432 k-points): 3 s on 4 vCPUs (AMD EPYC).", "Our DFT code, HSE06 single point with band energies (2 atoms, 432 k-points, bands at 1 k-point): 4 s on 16 vCPUs (AMD EPYC).", "Our DFT code, r²SCAN single point with band energies (2 atoms, 10×10×10 k-mesh, bands at 4 k-points): 3 s on 4 vCPUs (AMD EPYC).", "Our DFT code, r²SCAN DFPT Γ-point phonons, permittivity and Born charges with their ground state (2 atoms, 432 k-points, further k-points of its own for the field's response): 5 s on 4 vCPUs (AMD EPYC).", "pydefect, finite-size charge corrections, 9 runs: 2 to 3 s each on 4 vCPUs, summing to 19 s.", "Its runs, timed or not, include those on the perfect crystal, and any on an element, but not those behind its hull of competing phases."]}}